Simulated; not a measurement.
{"step": "Ru(acac)2(CO)2* → Ru(acac)(CO)2* + acac*", "covered_by": "Si*, 10 in the cell, or 5.9 a nm²", "abbreviations": {"acac": "acetylacetonate, C5H7O2"}, "face": "Ru(10-15)", "about": "Part of a network of reactions for the thermal atomic layer deposition of Ru on itself. The slab was cut from the crystal at rev-vdW-DF2's lattice (a = 2.711, c = 4.276 Å), and is 7.2 Å thick, with its lowest 50% of atoms held. It has narrow (0001) terraces, between steps of both close-packed sorts. In rev-vdW-DF2's tests of this slab with Cl, CO and an adatom, a finer k-mesh than the energies' moved an energy of adsorption by up to 0.01 eV (0.6%), a wider cell (where the site was the same) by 0.01 eV (0.6%), and more held layers by 0.13 eV (7.0%), where the percentages are of those energies' mean size.", "method": "Plane-wave PAW DFT in our DFT code. rev-vdW-DF2 made the structures and vibrations, from starts that learned potentials proposed, and r²SCAN+rVV10, optB88-vdW and RPBE are single points on those structures. optB88-vdW is close kin to rev-vdW-DF2, so their agreement shows little. RPBE has no dispersion, so it binds large fragments too weakly, to the slab and to each other. A star marks what is adsorbed. Energies are electronic, with no zero-point energy unless they say so. PET-MAD ran with D3 dispersion. The slab is Ru100, with its lowest 50 atoms held, in a cell of 1.69 nm² by 27.5 Å, with a dipole correction. Its k-mesh is 2×2 shifted for structures and 2×2 shifted for energies, which are extrapolated from a Gaussian smearing of 0.2 eV. Each energy had a search for lower electronic states. rev-vdW-DF2's also tested for a magnet, and the other methods have spin only where it found one. In a bond or a structure the slab's atoms are marked (s) and the layer's (l), and z is from the slab's highest atom under the layer alone. Atoms count as bonded within 1.22 times the sum of their covalent radii plus 0.1 Å, and hollows of different stacking aren't told apart. Wavenumbers are with the slab held still, so by the reduced mass the stretch of a bond to one of its atoms is too low, by up to about half where that atom is much the lighter. The layer is held still too, so the stretch of a heavy atom's bond to one of its light atoms can be several times too low. The layer serves as the surface. Its atoms stay near their places in the lowest arrangement found in which all touch the slab, and none of the slab's moves by over about 1.8 Å. Each energy is taken against that layer alone. Whatever the equation names is added to the whole layer. Whether such a layer would form, or last at a process's temperature, isn't tested here. Each reactant and product is at its lowest found, in a cell of its own with the whole layer.", "the_layer_alone_in_rev-vdW-DF2": {"copies_by_their_bonds": {"Si to 5 Ru": 10}, "contacts_of_bonding_length_between_copies": {"Si–Si": 10}}, "search": "The learned potential PET-MAD began 32 scans, and refined the lowest. DFT tried 2 of its lowest paths, and a lower one may exist. Moves between sites are taken to be faster than the step.", "known_errors": ["Against 15 barriers of small molecules on Ru, Rh, Ir and NiAl, derived from measurements (three are those of functionals that match molecular beams, one of them RPBE), the mean absolute error was 0.41 eV (46% of the mean size) in rev-vdW-DF2, 0.50 (55%) in r²SCAN+rVV10, 0.35 (39%) in optB88-vdW and 0.16 (18%) in RPBE. On average rev-vdW-DF2 put the 7 from the gas 0.56 eV (77%) too low, the 5 splittings on the surface 0.29 eV (31%) too low and the 3 recombinations 0.28 eV (22%) too high. In rev-vdW-DF2, 29 differences between them of over 0.2 eV (0.87 on average) were 58% off, and 86% had the right sign. So rev-vdW-DF2 missed our pass mark (0.2 eV and 25%, with differences under 50% off and 85% right in sign). RPBE met it. Trends between faces are barely tested. No measured case had a halogen, a precursor or a large ligand, or was on Mo or a silicide.", "In all 26 whole reactions that were checked against tabulated enthalpies (of metal halides, carbonyls and RuO₄), all four methods put the way from the gaseous precursor to the film too far uphill, by a mean 1.6 to 1.9 eV a molecule (47% to 57% of the mean size). Their spread doesn't show this error, and how it's shared among the steps is unknown.", "That check is of clean faces. Among spectators only two values were checked, water's binding among O on Ru and CO's barrier to burning among O on Rh (with 0.44 of a layer, against the measured 0.5), and the mean absolute error was 0.18 eV (20% of the mean size) in rev-vdW-DF2, 0.33 (37%) in r²SCAN+rVV10, 0.18 (21%) in optB88-vdW and 0.27 (30%) in RPBE. These are too few for a pass.", "A lower arrangement may exist. A fragment that is no step's reactant has seldom had such a start.", "Of 161 random states and tops on covered faces, a search twice as long from another seed found one lower by over 0.1 eV for 29 (18%), by 1.12 eV at most, and only a higher one for 25. It found one for 1 of the 2 that had none.", "In 14 random cases with no spin in the narrower cells, VASP's r²SCAN+rVV10 gave the saddles' heights over their two ends within 0.008 eV of this program's on average (1.0% of their mean size), and 0.04 eV at worst."], "outcome": "The top is a saddle that was converged on DFT's forces, with a negative curvature along its mode. DFT relaxations from its two sides gave the structures before and after it. Those could stop at 0.05 eV/Å, so either may be a shelf and no true minimum. It's the highest point of a path of several stages, not all of which DFT followed. The reactants are still whole on both sides of this saddle, so it only changes how they're bound. A further search went on from there towards the products, and its top lies 0.71 eV lower in rev-vdW-DF2.", "top_above_the_reactants_eV": {"covered": {"rev-vdW-DF2": 0.76, "r²SCAN+rVV10": 0.85, "optB88-vdW": 0.76, "RPBE": 0.66, "range": "0.19 eV, 25% of their mean size (0.09 eV without RPBE)"}, "clean": {"rev-vdW-DF2": 0.28, "r²SCAN+rVV10": 0.12, "optB88-vdW": 0.22, "RPBE": 0.6}}, "top_above_the_free_molecule_eV": {"covered": {"rev-vdW-DF2": -1.11, "r²SCAN+rVV10": -1.55, "optB88-vdW": -1.2, "RPBE": 1.53, "range": "3.08 eV, 229% of their mean size (0.44 eV without RPBE)", "signs": "differ, but only by RPBE's"}, "clean": {"rev-vdW-DF2": -3.34, "r²SCAN+rVV10": -4.15, "optB88-vdW": -3.31, "RPBE": 0.25}}, "rise_of_the_top_from_the_clean_face_eV": {"rev-vdW-DF2": 2.23, "r²SCAN+rVV10": 2.6, "optB88-vdW": 2.11, "RPBE": 1.29, "range": "1.31 eV, 64% of their mean size (0.49 eV without RPBE)", "signs": "agree"}, "rates": {"about": "By transition-state theory, at kT/h over the highest in free energy of the top and the two sides, with no tunnelling, diffusion or count of equivalent paths. Where two fragments meet, a constant is per site, and is to be multiplied by both coverages. The adsorbate's atoms vibrate harmonically on a rigid slab, with imaginary modes and those under 50 cm⁻¹ raised to that, which understates the entropy of what is loosely bound. They leave out the layer's own vibrations and the entropy of its arrangements. The products apart have no energy here, so no rise to them is counted.", "°C": [200, 300, 400], "forward": {"rev-vdW-DF2_zero_point_change_to_the_top_eV": -0.03, "rev-vdW-DF2_prefactor_over_the_top_at_300_°C_per_s": "1.2e+13", "log10_rate_constant_per_s": {"rev-vdW-DF2": [5.3, 6.7, 7.7], "r²SCAN+rVV10": [4.3, 5.9, 7.0], "optB88-vdW": [5.3, 6.7, 7.7], "RPBE": [6.4, 7.6, 8.4], "range": [2.1, 1.7, 1.4], "range_without_RPBE": [1.0, 0.8, 0.7]}}, "from_the_gas": {"about": "Of an ideal gas that is trapped at every collision, and then either leaves or takes this step, on 15 sites a nm².", "collisions_per_site_and_s_at_10_Pa": [4300.0, 3900.0, 3600.0], "log10_chance_per_collision": {"rev-vdW-DF2": [0.0, 0.0, 0.0], "r²SCAN+rVV10": [0.0, 0.0, 0.0], "optB88-vdW": [0.0, 0.0, 0.0], "RPBE": [-23.2, -20.3, -18.3], "range": [23.2, 20.3, 18.3], "range_without_RPBE": [0.0, 0.0, 0.0]}}}, "in_rev-vdW-DF2": {"apart": {"Ru(acac)2(CO)2*": "Ru to 1 Ru; O to 1 Ru (×2); O to 1 Si; C to 2 Ru"}, "along_the_path": {"before": {"eV_against_the_top_on_the_structures_mesh": -0.75, "parting_Ru1–O15_Å": 2.07, "bonded": "Ru to 1 Ru; O to 1 Ru (×2); O to 1 Si; C to 2 Ru"}, "top": {"eV_against_the_top_on_the_structures_mesh": 0.0, "parting_Ru1–O15_Å": 2.16, "bonded": "Ru to 2 Ru; O to 1 Ru (×2); O to 1 Si; C to 1 Ru"}, "after": {"eV_against_the_top_on_the_structures_mesh": -0.99, "parting_Ru1–O15_Å": 2.13, "bonded": "Ru to 2 Ru and 1 Si; O to 1 Ru; O to 1 Si; C to 1 Ru"}}, "at_the_top": {"bonds_to_the_slab_Å": {"Ru1–Ru(s)": [2.77, 3.15], "O7–Ru(s)": [2.18], "O21–Si(l)": [1.82], "C30–Ru(s)": [1.97], "O31–Ru(s)": [2.3]}, "own_bonds_Å": {"C2–C6": 1.49, "C6–O7": 1.28, "C6–C8": 1.41, "C8–C10": 1.4, "C10–C11": 1.51, "Ru1–O15": 2.16, "C10–O15": 1.28, "C16–C20": 1.48, "Ru1–O21": 2.19, "C20–O21": 1.34, "C20–C22": 1.37, "C22–C24": 1.43, "C24–C25": 1.51, "Ru1–O29": 2.08, "C24–O29": 1.27, "Ru1–C30": 2.0, "C30–O31": 1.22, "Ru1–C32": 1.83, "C32–O33": 1.16}, "bader_charge_e": -1.01, "bader_charges_e": {"Ru1": 1.07, "C2": -0.02, "C6": 0.76, "O7": -1.15, "C8": -0.06, "C10": 0.77, "C11": 0.01, "O15": -1.12, "C16": 0.01, "C20": 0.58, "O21": -1.32, "C22": -0.02, "C24": 0.81, "C25": 0.01, "O29": -1.04, "C30": 0.6, "O31": -1.11, "C32": 0.96, "O33": -1.12}, "work_function_eV": {"the_layer_alone": 4.97, "with_it": 3.99}, "wavenumbers_cm-1": "70i 39 44 47 57 59 65 72 84 86 96 100 112 123 131 138 145 150 153 194 200 207 220 228 238 247 258 284 301 375 408 412 425 440 447 487 503 523 527 533 557 591 608 616 628 638 670 767 792 901 923 927 928 976 990 994 995 1006 1007 1009 1016 1174 1186 1231 1241 1304 1317 1337 1341 1344 1361 1384 1390 1399 1408 1414 1421 1422 1427 1488 1510 1520 1544 1577 1963 2738 2739 2940 2945 2946 2974 3003 3004 3029 3044 3052 3066 3095 3109", "structure_Å": "Ru1 0.00 0.00 2.71; C2 -0.53 4.86 2.74; H3 -1.24 5.15 1.93; H4 -0.70 5.54 3.59; H5 0.47 5.02 2.31; C6 -0.72 3.42 3.11; O7 -0.59 2.52 2.21; C8 -1.03 3.12 4.45; H9 -1.09 3.96 5.14; C10 -1.32 1.85 4.95; C11 -1.76 1.69 6.38; H12 -0.99 1.11 6.93; H13 -2.69 1.11 6.42; H14 -1.91 2.65 6.89; O15 -1.28 0.76 4.28; C16 -4.08 -1.83 2.98; H17 -4.25 -2.34 2.00; H18 -4.57 -0.85 2.90; H19 -4.54 -2.43 3.77; C20 -2.62 -1.66 3.19; O21 -1.99 -0.83 2.35; C22 -1.95 -2.32 4.20; H23 -2.56 -3.02 4.77; C24 -0.59 -2.21 4.63; C25 -0.12 -3.21 5.66; H26 -0.16 -4.22 5.23; H27 0.90 -2.98 5.96; H28 -0.78 -3.20 6.54; O29 0.27 -1.36 4.27; C30 1.19 -1.31 1.79; O31 1.97 -2.20 2.12; C32 1.54 0.91 3.10; O33 2.50 1.49 3.40; Ru(s) -0.87 1.70 0.21; Ru(s) 0.44 -0.70 0.08; Si(l) -2.13 -0.50 0.57; Ru(s) 1.74 -3.11 0.03"}}, "notes": ["On the clean face, the reactants are still whole on both sides of the saddle, so it only changes how they're bound.", "The two faces' tops are bound in unlike ways, so their difference includes a change of path.", "In RPBE the reactant lies above the free molecule at this structure, so barriers and rates from that state mean little there."], "doubts": ["Some of these results are doubtful; see the notes after them."], "notes_on_the_results": {"doubts": ["In rev-vdW-DF2 1 of 5 starts of Ru(acac)2(CO)2* on the clean face didn't stay as they were. The lowest of those became Ru(acac)2(CO)* + CO*, 0.40 eV below the given state, which may be short-lived."]}, "run_times": ["a search for a fragment's layers with the learned potential PET-MAD (140 atoms): 3,524 s on 16 vCPUs (Intel Xeon).", "anneals by molecular dynamics, and relaxations with a learned potential, and not DFT (110 atoms): 104 s on one shared H100.", "relaxations with a learned potential, and not DFT (110 atoms): 2 s on one shared H100.", "rev-vdW-DF2 relaxation of a slab in our DFT code, 2 runs (110 atoms): 176 to 460 s each on 16 vCPUs (Intel Xeon).", "rev-vdW-DF2 single point on a slab in our DFT code, with a search for lower electronic states, 4 runs (110 to 143 atoms): 123 to 1,753 s each on 16 vCPUs (Intel Xeon).", "a search for a fragment's poses with the learned potential PET-MAD (143 atoms): 2,691 s on 16 vCPUs (AMD EPYC).", "a search for a step's saddles with the learned potential PET-MAD, 2 runs (143 atoms): 4,350 to 4,449 s each on 16 vCPUs (Intel Xeon).", "rev-vdW-DF2 search for a saddle and its ends in our DFT code, with the learned potential PET-MAD choosing the steps, 2 runs (143 atoms): 2,299 to 13,654 s each on 16 vCPUs (AMD EPYC, Intel Xeon).", "r²SCAN+rVV10 single point on a slab in our DFT code, with a search for lower electronic states, 2 runs (110 to 143 atoms): 352 to 393 s each on 16 vCPUs (AMD EPYC).", "optB88-vdW single point on a slab in our DFT code, with a search for lower electronic states, 2 runs (110 to 143 atoms): 72 to 167 s each on 16 vCPUs (AMD EPYC, Intel Xeon).", "RPBE single point on a slab in our DFT code, with a search for lower electronic states, 2 runs (110 to 143 atoms): 66 to 102 s each on 16 vCPUs (AMD EPYC, Intel Xeon).", "rev-vdW-DF2 force constants of an adsorbate by finite differences in our DFT code, 6 runs (143 atoms): 1,403 to 2,778 s each on 16 vCPUs (AMD EPYC, Intel Xeon)."]}